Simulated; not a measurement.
{"formula": "Rb2Pt(CO3)2", "space_group": "C2/m", "property": "spin–orbit splittings at the band edges", "method": {"name": "r²SCAN with spin–orbit coupling", "program": "dft", "known_error": "In our tests on 11 semiconductors with no atom heavier than tellurium, r²SCAN's split-off energies were typically 5% under the measured ones (in Carrier and Wei, arXiv:cond-mat/0403409), while its gaps are usually too narrow, and its spin splittings have had only one test against measurement (Sakano et al., arXiv:1205.3005)."}, "notes": ["The bands, and so the gap, were made self-consistent with spin–orbit coupling, with no atom moved.", "The crystal has an inversion, which with time reversal keeps every level twofold, so no band's spins are split.", "Coordinates of k are in the reciprocal axes of the conventional cell.", "The remaining notes are on the crystal's structure and ground state.", "In our tests on compounds of Rh, Ir, Pd, Pt or Au with oxygen or a halogen, the gap in r²SCAN was typically 30 to 50% narrower than HSE06's, which may itself be too wide."], "structure": {"cell": {"a": 12.024, "b": 5.055, "c": 6.348, "beta": 116.38}, "sites": [["Rb", "4i", 0.1934, 0, 0.7079], ["Pt", "2a", 0, 0, 0], ["C", "4i", 0.4984, 0, 0.7766], ["O", "4i", 0.3899, 0, 0.1761], ["O", "8j", 0.0677, 0.2823, 0.2541]], "relaxed_in": "r²SCAN", "starting_structure": "a calculated one from the Alexandria database"}, "values": {"r²SCAN_gap_without_the_coupling_eV": 1.7, "r²SCAN_gap_with_the_coupling_eV": 1.72, "valence_top_at": "near k = (0.12, 0.5, −0.5)", "conduction_bottom_at": "near k = (0.13, 0.5, 0)", "valence_spin_splitting_meV": 0, "valence_spin_splitting_coefficient_α_eV_Å": 0, "conduction_spin_splitting_meV": 0, "conduction_spin_splitting_coefficient_α_eV_Å": 0}, "ground_state": {"method": "r²SCAN", "program": "dft", "energy_above_hull_meV_per_atom": 21, "magnetic_order": "none"}, "notes_on_the_results": {"notes": ["Without the coupling, neither edge is a threefold level that lies clear of the other bands, so no split-off energy is given."]}, "run_times": {"this_property": ["r²SCAN+SOC single point with band energies (11 atoms, 60 k-points, with a search for the band edges over many further k-points): 14 s on 16 vCPUs (Intel Xeon)."]}}